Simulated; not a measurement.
{"formula": "TlGeAsTe3", "space_group": "P2_1/m", "property": "electric field gradients and quadrupole couplings", "method": {"name": "r²SCAN+rVV10", "program": "dft", "known_error": "In our tests on 74 crystals, 83 quadrupole couplings of various elements lay typically 10% from the measured ones, and within 25% four times in five, though small ones can be far off."}, "notes": ["The gradients are for atoms at rest. Vzz is the tensor's principal value of largest size. A coupling is the size of eQVzz/h, for the isotope's tabulated quadrupole moment Q (Stone, IAEA, INDC(NDS)-0833, 2021). A site's number counts its element's sites in the structure's order.", "Spin–orbit coupling is left out, which can move the gradients at and beside Tl and Te. In our tests it moved some heavy elements' by next to nothing, and Bi's in Bi₂Se₃ by over half.", "We haven't compared a gradient at Tl with measurement, so the known error doesn't cover it.", "The remaining notes are on the crystal's structure and ground state.", "The ground state's two gaps alone don't show whether spin–orbit coupling has inverted the bands.", "With spin–orbit coupling a gap in r²SCAN+rVV10 is usually too narrow, unless the bands are inverted, so it needn't be nearer the real one than the gap without."], "caution": "Some of these results are doubtful; see the notes after them.", "structure": {"cell": {"a": 9.472, "b": 4.095, "c": 9.575, "beta": 104.25}, "sites": [["Tl", "2e", 0.1652, 0.25, 0.2164], ["Ge", "2e", 0.1147, 0.25, 0.5398], ["As", "2e", 0.6383, 0.25, 0.1483], ["Te", "2e", 0.1385, 0.25, 0.8304], ["Te", "2e", 0.5721, 0.25, 0.8521], ["Te", "2e", 0.6894, 0.25, 0.4701]], "relaxed_in": "r²SCAN+rVV10", "starting_structure": "a calculated one from the Alexandria database"}, "values": {"sites": {"Tl": {"Vzz_1e21_V_per_m2": 6.96, "asymmetry": 0.99}, "Ge": {"Vzz_1e21_V_per_m2": -5.48, "asymmetry": 0.48, "isotope": "73Ge", "quadrupole_coupling_size_MHz": 26.0, "highest_NQR_line_MHz": 4.25}, "As": {"Vzz_1e21_V_per_m2": -4.06, "asymmetry": 0.39, "Vzz_axis": "at 15° to its shortest bond (to Te)", "isotope": "75As", "quadrupole_coupling_size_MHz": 30.5, "highest_NQR_line_MHz": 15.6}, "Te1": {"Vzz_1e21_V_per_m2": 9.23, "asymmetry": 0.52}, "Te2": {"Vzz_1e21_V_per_m2": 8.41, "asymmetry": 0.22}, "Te3": {"Vzz_1e21_V_per_m2": 12.3, "asymmetry": 0.39}}}, "ground_state": {"method": "r²SCAN+rVV10", "program": "dft", "energy_above_hull_meV_per_atom": 38, "magnetic_order": "none"}, "notes_on_the_results": {"notes": ["By Löwdin's projections, As's p orbital along the axis of Vzz holds 1.01 electrons, and the two across it 0.98 each on average. These counts move charge from anions to cations, so they compare only between sites with like neighbours, and to about 0.03 electron. In our tests an imbalance of under 0.2 electron followed the gradient poorly.", "Where the asymmetry is near 1, Vzz's sign and axis say little.", "The remaining notes are on the crystal's structure and ground state.", "In r²SCAN+rVV10, a gap as narrow as this crystal's is often half the real one, or less."]}, "run_times": {"this_property": ["r²SCAN+rVV10 single point with electric field gradients (12 atoms, 100 k-points): 11 s on 16 vCPUs (Intel Xeon).", "r²SCAN+rVV10 single point (12 atoms, 100 k-points): 20 s on 16 vCPUs (Intel Xeon).", "Together these used 8.3 vCPU-minutes."]}}